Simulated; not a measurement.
{"formula": "YMgZn", "space_group": "P-62m", "property": "surface energy and work function", "of": {"face": "(1 0 -1 0)", "termination": "Y, with Zn at 0.53 Å beneath it as cut"}, "method": {"name": "r²SCAN on a slab", "program": "dft", "known_error": "In our r²SCAN tests, work functions were 0.2 eV too low on average and up to 0.7 (37 faces of 16 crystals), and five elements' mean surface energies within 21% of measurement; compounds' are untested."}, "notes": ["The surface stress is rough: in our test on one face of a metal, it went from 0.8 to 1.9 N/m with the mesh and the thickness.", "The cut breaks 12.9 Y–Mg (3.29 Å), 12.9 Y–Zn (3.07 Å) and 6.5 Mg–Zn (2.92 Å) bonds per nm², for the two new faces together.", "The slab is bare and stoichiometric. A learned potential (PET-OMat) chose its cut and starting positions, from which r²SCAN relaxed it. A reconstruction may have been missed, and no other thickness was tried."], "structure": {"cell": {"a": 7.584, "c": 4.088}, "sites": [["Y", "3f", 0.4134, 0, 0], ["Mg", "3g", 0.7541, 0, 0.5], ["Zn", "1a", 0, 0, 0], ["Zn", "2d", "1/3", "2/3", 0.5]], "relaxed_in": "r²SCAN", "starting_structure": "a calculated one from the Materials Project", "slab": {"atoms": 18, "thickness_A": 13.1, "surface_cell": {"a": 4.09, "b": 7.58, "gamma": 90.0}}}, "values": {"surface_energy_J_per_m2": 1.33, "work_function_eV": 3.12, "tensile_surface_stress_averaged_over_directions_N_per_m": 0.2, "outer_atoms_move_out_from_slab_middle_A": {"Y": -0.2}}, "ground_state": {"method": "r²SCAN", "program": "dft", "energy_above_hull_meV_per_atom": 0, "magnetic_order": "none"}, "notes_on_the_results": {"notes": ["Another cut of this face gives 1.25 J/m², as the mean of its two sides.", "Another cut of this face gives 1.27 J/m², as the mean of its two sides."]}, "run_times": {"this_property": ["The learned potential PET-OMat, first guess at the structure, which DFT may not use (9 atoms): 9 s on 4 vCPUs (Intel Xeon).", "The learned potential PET-OMat, screening and relaxations of candidate slabs, 4 runs (at most 112 atoms): from 22 s (1 face) to 2.5 min (10 faces) on 16 vCPUs, summing to 4.5 min.", "r²SCAN relaxation in a fixed cell, 6 runs (cell with vacuum): from 25 s (18 atoms, 45 k-points, 3 steps) to 2.8 min (54 atoms, 18 k-points, 4 steps) on 16 vCPUs (AMD EPYC), summing to 5.4 min.", "r²SCAN single point, 7 runs: from 29 s (27 atoms, 64 k-points, cell with vacuum) to 2.8 min (54 atoms, 42 k-points, cell with vacuum) on 16 vCPUs (AMD EPYC), summing to 7.1 min.", "r²SCAN single point, 3 runs (9 atoms): from 34 s (1,024 k-points) to 2.0 min (1,260 k-points) on 4 vCPUs (AMD EPYC), summing to 4.4 min.", "Together these used 4.8 vCPU-hours.", "These runs were for 6 cuts of its faces together."]}}